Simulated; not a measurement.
{"formula": "TlBiTe2", "space_group": "R-3m", "property": "an insulator's quasiparticle gap, as photoemission measures it", "method": {"name": "G₀W₀, starting from the crystal as relaxed in r²SCAN+rVV10", "program": "dft", "settings": {"start": "PBE"}, "as_run": ["G₀W₀ from PBE, by the DFT code, on the structure that r²SCAN+rVV10 relaxed in the DFT code, with the screening's full dependence on frequency and without spin–orbit coupling or phonons."], "by_quantity": ["band gap, least direct gap: G₀W₀ from PBE"], "in_general": "One step of many-body perturbation theory corrects a starting functional's band edges for screened exchange and correlation. Excitons, phonons and spin–orbit coupling, which usually lower absorption edges, are left out. Started from r²SCAN it averaged 0.1 eV above 24 simple solids' measured gaps, and started from HSE06 0.3, scattering by 0.2. From r²SCAN, shallow filled d levels left gaps too narrow, by 1.4 eV in CuCl and 0.5 in ZnO, probably partly because our basis is incomplete. The DFT code calculates the quasiparticle levels. Our own scripts extrapolate them in plane waves and k-points, interpolate the corrections onto the crystal's denser bands, and for heavy atoms may estimate spin–orbit coupling from its effect in r²SCAN.", "caveats": ["One step of GW depends on its start. From PBE it usually leaves gaps too narrow, most with shallow filled d levels, or where it more than doubles PBE's gap."]}, "notes": ["G₀W₀ from PBE, by the DFT code, on the structure that r²SCAN+rVV10 relaxed in the DFT code, with the screening's full dependence on frequency and without spin–orbit coupling or phonons."], "caution": "Some of these results are doubtful; see the notes after them.", "structure": {"cell": {"a": 4.522, "c": 23.504}, "sites": [["Tl", "3a", 0, 0, 0], ["Bi", "3b", 0, 0, 0.5], ["Te", "6c", 0, 0, 0.242]], "relaxed_in": "r²SCAN+rVV10", "starting_structure": "a calculated one from the Materials Project"}, "values": {"band_gap_by_G₀W₀_from_PBE_in_eV": 0.69, "least_direct_gap_by_G₀W₀_from_PBE_in_eV": 0.69, "excess_of_the_least_direct_gap_over_the_band_gap_by_G₀W₀_from_PBE_in_eV": 0}, "notes_on_the_results": {"notes": ["Band gap by G₀W₀: 0.69 eV, direct, at Γ. Other k-points, in another valley or along a flat band, lie so near an edge in energy that whether the gap is direct is too close to tell. Taken at face value, the valence band is 0.04 eV lower at a point near k = (0.13, 0, 1.15) than at Γ. Here k is in the reciprocal axes of the conventional cell.", "In PBE, G₀W₀'s two edge states lie 0.37 eV apart. With bare exact exchange in place of PBE's exchange and correlation they would lie 3.7 eV apart, so screening takes back 3.0 eV. The quasiparticles' weights Z are 0.75 at the top and 0.77 at the bottom.", "Convergence: 108 k-points, with the screening and the empty bands cut off at 100 eV, give an unconverged 0.57 eV. Extrapolating the mesh, from 49 and 108 points, changes that by +0.01 eV. Extrapolating the basis, by runs with harder PAW files and cutoffs of up to 260 eV on a coarser mesh, and by a remainder that is fitted to higher cutoffs in small cells, changes it by +0.12 eV. The numerical error is about ±0.06 eV, mostly from the basis.", "Spin–orbit coupling on Bi, Te and Tl can narrow the gap by tenths of an eV or more where their p or d states form a band edge, above all a degenerate one. It leaves r²SCAN with a least direct gap of 0.24 eV, too narrow to rule out an inversion of the bands, so its effect isn't estimated."], "on_the_method": {"caveats": ["Spin–orbit coupling on Bi, Te and Tl can narrow the gap by tenths of an eV or more where their p or d states form a band edge, above all a degenerate one. It leaves r²SCAN with a least direct gap of 0.24 eV, too narrow to rule out an inversion of the bands, so its effect isn't estimated.", "The numerical error is about ±0.06 eV, mostly from the basis."], "uncertainty_of_the_calculation": {"band gap": "0.06 eV"}}}, "run_times": {"this_calculation": ["G₀W₀@PBE quasiparticle energies with their ground state, 5 runs (4 atoms): from 13 s (4 k-points, 345 bands, 100 eV screening cutoff) to 3.0 min (49 k-points, 345 bands, 100 eV screening cutoff) on 4 vCPUs (AMD EPYC), summing to 7.2 min.", "G₀W₀@PBE quasiparticle energies with their ground state (4 atoms, 108 k-points, 345 bands, 100 eV screening cutoff): 2.8 min on 16 vCPUs (Intel Xeon).", "r²SCAN+rVV10 single point with band energies (4 atoms, 196 k-points, bands at 21 k-points): 9 s on 4 vCPUs (AMD EPYC).", "r²SCAN single point, 2 runs (4 atoms): 7 s (64 k-points) and 10 s (256 k-points) on 4 vCPUs (AMD EPYC).", "r²SCAN single point with band energies, 5 runs (4 atoms): from 5 s (196 k-points, bands at 11 k-points) to 15 s (196 k-points, bands at 98 k-points) on 4 vCPUs (AMD EPYC), summing to 37 s.", "r²SCAN+SOC single point with band energies (4 atoms, 108 k-points, with a search for the band edges over many further k-points): 28 s on 16 vCPUs (AMD EPYC).", "r²SCAN+SOC single point with band energies (4 atoms, 108 k-points, bands at 7 k-points): 8 s on 4 vCPUs (AMD EPYC).", "Together these used 85 vCPU-minutes."]}}